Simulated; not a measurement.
{"formula": "Rb2Zn3O4", "space_group": "C2/c", "property": "electronic permittivity and Born charges", "method": {"name": "HSE06 perturbation theory, with the ions held, on the structure from r²SCAN", "program": "dft", "known_error": "In our tests of HSE06 on 19 crystals without moments, the electronic permittivity was typically 2% from the measured one, and at worst 35% too low."}, "notes": ["The indices and the reflectance, at normal incidence, hold well below the gap and above the vibrations, and the polarisability is by Clausius and Mossotti's relation. A single permittivity is a mean over directions, and the single index and the reflectance follow from the mean electronic permittivity. The principal indices are listed lowest first, and the birefringence is their spread.", "Tensors have x along a and y in the plane of a and b, and a Born tensor is that of the atom at its site's listed position, with a row for each direction of the field. An element's sites are numbered in the structure's order.", "The structure's stability wasn't tested in HSE06.", "The remaining notes are on the crystal's structure and ground state.", "The gap of an oxide of Zn, Cd, In or tetravalent Sn in r²SCAN is often half the real one."], "caution": "Some of these results are doubtful; see the notes after them.", "structure": {"cell": {"a": 15.214, "b": 6.491, "c": 5.735, "beta": 101.25}, "sites": [["Rb", "8f", 0.1156, 0.1334, 0.5005], ["Zn", "4e", 0, 0.5162, 0.25], ["Zn", "8f", 0.1948, 0.3855, 0.0888], ["O", "8f", 0.0644, 0.3427, 0.0406], ["O", "8f", 0.2409, 0.3799, 0.7894]], "relaxed_in": "r²SCAN", "starting_structure": "a calculated one from the Materials Project"}, "values": {"electronic_permittivity": 3.32, "refractive_index": 1.82, "principal_refractive_indices": [1.806, 1.821, 1.84], "birefringence": 0.034, "reflectance_below_the_gap": 0.085, "electronic_polarisability_Å3_per_formula_unit": 14.5, "electronic_permittivity_tensor": [[3.33, 0, 0.02], [0, 3.26, 0], [0.02, 0, 3.38]], "born_charges_e": [{"site": "Rb", "mean": 1.25, "tensor": [[1.28, -0.11, 0.07], [-0.13, 1.3, -0.04], [0.07, -0.02, 1.18]]}, {"site": "Zn1", "mean": 1.91, "tensor": [[1.89, 0, -0.05], [0, 1.4, 0], [-0.07, 0, 2.44]]}, {"site": "Zn2", "mean": 2.0, "tensor": [[2.07, -0.11, 0.03], [-0.21, 2.02, 0.13], [0.03, 0.26, 1.9]]}, {"site": "O1", "mean": -2.07, "tensor": [[-2.46, 0.32, -0.1], [0.25, -1.66, 0.1], [-0.09, 0.03, -2.09]]}, {"site": "O2", "mean": -2.14, "tensor": [[-1.83, 0.23, 0.02], [0.29, -2.37, 0.4], [0.02, 0.37, -2.21]]}]}, "ground_state": {"method": "r²SCAN", "program": "dft", "energy_above_hull_meV_per_atom": 0, "magnetic_order": "none"}, "notes_on_the_results": {"notes": ["Those differ slightly, which adds to the error of any difference between the runs, and can by itself fail a check.", "The field's first k-mesh was too coarse, so HSE06's response is from a finer one."]}, "run_times": {"this_property": ["HSE06 single point (18 atoms, 15 k-points): 12 s on 16 vCPUs (Intel Xeon).", "HSE06 DFPT permittivity and Born charges with their ground state (18 atoms, 15 k-points): 7.2 min on 16 vCPUs (AMD EPYC).", "r²SCAN DFPT permittivity and Born charges with their ground state (18 atoms, 15 k-points): 70 s on 16 vCPUs (Intel Xeon).", "r²SCAN DFPT permittivity and Born charges with their ground state (18 atoms, 60 k-points, further k-points of its own for the field's response): 32 s on 16 vCPUs (AMD EPYC).", "HSE06 DFPT permittivity and Born charges with their ground state (18 atoms, 60 k-points, further k-points of its own for the field's response): 3.7 min on 32 vCPUs (Intel Xeon).", "Together these used 4.4 vCPU-hours."]}}